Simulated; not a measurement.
{"formula": "GeO", "space_group": "Pca2_1", "property": "point defect", "of": {"defect": "C on O's site"}, "method": {"name": "r²SCAN+rVV10 supercell at one k-point, searched from several starting structures in PBEsol, corrected for its size, and set against HSE06's band edges", "program": "VASP 6.6.1, with our DFT code for the band edges and the permittivity, and pydefect 0.10.1 for the correction", "known_error": "Twenty-four acceptors' levels were 0.26 eV from measured ones on average, and mostly too deep, and localised holes were up to 0.8 eV too deep; formation energies were 0.5 eV off for Schottky and Frenkel pairs, nearly all in halides, and a like calculation of neutral oxygen vacancies was 0.8 eV off."}, "notes": ["Charges from 0 to −2 were calculated, in a supercell of 64 atoms whose images lie 10.5 Å apart. There, at one mean-value k-point, away from Γ, VASP relaxed nine defect structures with PBEsol, and then, with r²SCAN+rVV10, the best at each charge that the defect held. A relaxation stops, often at its first step in the second functional, once it is predicted to gain under 4 meV more in the first or 8 meV in the second, and that gain is counted. One that runs out of steps may have up to 50 meV left. The size correction (after Kumagai and Oba) uses a static permittivity of 8.1 to 11.7 by axis.", "The remaining notes are on the crystal's structure and ground state.", "The gap in r²SCAN+rVV10 is typically 20 to 30% too narrow, by our tests."], "caution": "Some of these results are doubtful; see the notes after them.", "structure": {"cell": {"a": 5.054, "b": 5.268, "c": 4.739}, "sites": [["Ge", "4a", 0.0372, 0.22, 0], ["O", "4a", 0.1232, 0.0951, 0.369]], "relaxed_in": "r²SCAN+rVV10", "starting_structure": "a guess, made by putting other elements into another crystal's structure, and relaxing or resizing it with learned potentials"}, "values": {"host_band_gap_eV": 2.71, "stable_charges": [0, -1, -2], "further_charges_may_be_stable": true, "transition_levels": [{"charges": "0/-1", "above_valence_band_eV": null, "below_conduction_band_eV": null}, {"charges": "-1/-2", "above_valence_band_eV": 1.37, "below_conduction_band_eV": 1.34, "kind": "hole localised at the defect"}], "formation_energy_with_fermi_level_at_valence_band_top_eV": {"0": null, "-1": 4.25, "-2": 5.62}, "formation_energy_with_fermi_level_in_mid_gap_eV": 2.89, "growth_for_these_energies": {"favours_the_defect": "most", "chemical_potentials_from_elements_at_0_K_eV": {"C": 0.0, "O": -2.85}, "in_equilibrium_with": ["the phases into which the crystal would decompose, in its place", "elemental C", "elemental Ge", "solid GeO₂ from the Materials Project"]}, "unpaired_electrons": {"-1": 1, "-2": 0}}, "ground_state": {"method": "r²SCAN+rVV10", "program": "our DFT code", "energy_above_hull_meV_per_atom": 170, "magnetic_order": "none"}, "notes_on_the_results": {"notes": ["Aligned by the mean electrostatic potential, HSE06's valence-band top lies 0.26 eV below r²SCAN+rVV10's, and its conduction-band bottom 0.29 eV above r²SCAN+rVV10's, whose gap is 2.16 eV with the supercell's settings. Unless it is said below, a deep level stays put while those edges move, so its depth changes by that edge's shift.", "The level (0/−1) isn't given: a further hole may well be held like the one before it, but this method can't show how deeply. At the level (−1/−2) the hole is localised on and around one C (one with 4 Ge neighbours). Its energy is taken from the orbital that it empties, in the distorted cell with that orbital filled, since r²SCAN would spread it out, and moves with the valence-band top from r²SCAN to HSE06. In our tests holes that spread this far over their neighbours came out 0.2 to 0.3 eV too deep in a cell of the usual size. It isn't known whether the defect can turn positive.", "At a charge of −2, it has 4 Ge at 1.96 to 2.12 Å, where O had 3 Ge at 1.92 to 1.95 Å, and lies 0.3 Å off the site, and one Ge atom has moved 0.8 Å towards the defect's site. At a charge of −1 the defect has the localised hole. 24% of its orbital is on one C, with 35% in all on three Ge nearby. The C's 4 bonds to Ge, of 1.96 to 2.12 Å, change by between −0.02 and +0.11 Å.", "These energies put the crystal 170 meV per atom above its competing phases of other formulas, so it is taken as level with them, which narrows the chemical potentials' range or fixes them.", "The following capture's numbers are only for information, and aren't settled, since the carrier is loosely trapped, and in GaN such a one's emission came out 0.8 eV too low. At a charge of −1 the defect can capture an electron from the conduction-band bottom, which frees 1.34 eV. The atoms then move, by 2.9 amu^½ Å in mass-weighted distance, and give 0.43 eV to phonons, so the emission peaks at 0.92 eV. Of that relaxation, 0.18 eV is the correction for the cell's size, mostly for the ions' polarisation beyond it. The motion and its forces are only those within the cell. By the forces that set off that motion, the phonons' mean energy is 42 meV, and so the Huang–Rhys factor is 10. That makes the band 0.32 eV wide at half its height in the cold, and 0.38 eV at 300 K. The two states' parabolas cross 0.50 eV up, which is the classical barrier to capture without light. Any error in HSE06's gap passes into these energies.", "These further numbers aren't settled. A state at a charge of 0 isn't counted, since this method can't put a further, loosely held hole on the same footing as the trapped first one. If it is counted, then by r²SCAN+rVV10's own states, at 0, −1 and −2, without the trapped one, (0/−1) lies 0.68 eV above the valence-band top.", "These numbers aren't settled, and are only for information. With the Fermi level at the valence-band top, the formation energy came out at 4.11 eV or less at a charge of 0. A bound isn't a run's energy, but that of the next charge with a weakly bound carrier added.", "O₂ is taken as no richer than at 1000 K and 1 bar, and all else is at 0 K. No growth is in equilibrium with so unstable a crystal. Its own atoms' chemical potentials are on average 0.17 eV higher than those that are used, and one element's may be many times that, which would shift the formation energies, but not the levels.", "Only the nearest neighbours are listed, so longer bonds may be left out. HSE06 often makes so wide a gap too narrow, by a few tenths of an eV or, in the widest, by over 2 eV, so levels may lie further from one edge or both than is given, and one just inside the true gap may be missed. The edges' error also passes into the formation energies of charged states, and of those with a shallow or localised carrier."]}, "run_times": {"this_property": ["Our DFT code, r²SCAN single point, 2 runs (8 atoms): 8 s (96 k-points) and 16 s (300 k-points) on 4 vCPUs (AMD EPYC).", "Our DFT code, r²SCAN single point with band energies, 2 runs (8 atoms, 96 k-points): 10 s (bands at 21 k-points) and 19 s (bands at 114 k-points) on 4 vCPUs (AMD EPYC).", "Our DFT code, HSE06 single point with band energies (8 atoms, 5×5×5 k-mesh, bands at 2 k-points): 34 s on 16 vCPUs (AMD EPYC).", "Our DFT code, r²SCAN single point with band energies (8 atoms, 192 k-points, bands at 4 k-points): 9 s on 4 vCPUs (AMD EPYC).", "Our DFT code, r²SCAN DFPT Γ-point phonons, permittivity and Born charges with their ground state (8 atoms, 108 k-points, further k-points of its own for the field's response): 20 s on 16 vCPUs (AMD EPYC).", "pydefect, finite-size charge corrections, 14 runs: 2 to 4 s each on 4 vCPUs (AMD EPYC), summing to 38 s.", "Its runs, timed or not, include those on the perfect crystal, and any on an element, but not those behind its hull of competing phases."]}}